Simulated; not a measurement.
{"formula": "HfNbMo4", "space_group": "F-43m", "property": "electric field gradients and quadrupole couplings", "method": {"name": "r²SCAN", "program": "dft", "known_error": "In our tests on 74 crystals, 83 quadrupole couplings of various elements lay typically 10% from the measured ones, and within 25% four times in five, though small ones can be far off."}, "notes": ["Vzz at other sites: Hf 0 by symmetry, Nb 0 by symmetry.", "Spin–orbit coupling is left out, which can move the gradients at and beside Hf. In our tests it moved some heavy elements' by next to nothing, and Bi's in Bi₂Se₃ by over half."], "caution": "Some of these results are doubtful; see the notes after them.", "values": {"sites": null}, "structure": {"cell": {"a": 7.491}, "sites": [["Hf", "4a", 0, 0, 0], ["Nb", "4c", 0.25, 0.25, 0.25], ["Mo", "16e", 0.6248, 0.6248, 0.6248]], "relaxed_in": "r²SCAN", "starting_structure": "a calculated one from the Alexandria database"}, "ground_state": {"method": "r²SCAN", "program": "dft", "energy_above_hull_meV_per_atom": 83, "magnetic_order": "none"}, "notes_on_the_results": {"notes": ["The gradients are for atoms at rest. Vzz is the tensor's principal value of largest size, in 10²¹ V/m², and η its asymmetry. C_Q is the size of eQVzz/h, for ⁹⁵Mo, which has spin 5/2 and Q = −22 mb (Stone, IAEA, INDC(NDS)-0833, 2021). None is given as a value, since a gradient at Mo didn't settle.", "The gradient at Mo didn't settle, since its Vzz of about −0.07 changes by 0.26 on a coarser mesh of k-points.", "At another element's site that isn't called unsure, a coarser mesh of k-points may change the gradient by up to a quarter, or by 0.04 × 10²¹ V/m² where it is small."]}, "run_times": {"this_property": ["r²SCAN single point with electric field gradients, 2 runs (6 atoms): 29 s (12×12×12 k-mesh) and 51 s (16×16×16 k-mesh) on 4 vCPUs (Intel Xeon)."]}}